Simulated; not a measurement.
{"formula": "Dy2Zn(SO4)2(TeO3)2", "space_group": "P-1", "property": "electric field gradients and quadrupole couplings", "method": {"name": "r²SCAN", "program": "our DFT code", "known_error": "In our tests on 74 crystals, 83 quadrupole couplings of various elements lay typically 10% from the measured ones, and within 25% four times in five, though small ones can be far off."}, "notes": ["The gradients are for atoms at rest. Vzz is the tensor's principal value of largest size. A coupling is the size of eQVzz/h, for the isotope's tabulated quadrupole moment Q (Stone, IAEA, INDC(NDS)-0833, 2021). A site's number counts its element's sites in the structure's order.", "Spin–orbit coupling is left out, which can move the gradients at and beside Te. In our tests it moved some heavy elements' by next to nothing, and Bi's in Bi₂Se₃ by over half.", "Any hyperfine field from the 4f moments of Dy is left out.", "The remaining notes are on the crystal's structure and ground state.", "Dy is calculated as trivalent, with its 4f electrons held in the core, so their moment and levels are left out. Its PAW file is pslibrary's, regenerated with an added f projector that was set by agreement with VASP.", "The gap in r²SCAN is usually too narrow, but the 4f levels that are left out, above all Pr's and Tb's, can really lie inside a wide gap, and make the real one narrower still.", "The ground state's values with spin–orbit coupling are our DFT code's without it, plus the changes that VASP finds in r²SCAN, since our DFT code can't add it with our PAW files that hold 4f electrons in the core."], "values": {"sites": {"Dy": {"Vzz_1e21_V_per_m2": null}, "Zn": {"Vzz_1e21_V_per_m2": -4.86, "asymmetry": 0.73, "Vzz_axis": "towards a neighbouring O", "isotope": "67Zn", "quadrupole_coupling_size_MHz": 14.3, "highest_NQR_line_MHz": 3.97}, "Te": {"Vzz_1e21_V_per_m2": -49.3, "asymmetry": 0.15}, "S": {"Vzz_1e21_V_per_m2": 1.74, "asymmetry": 0.67, "isotope": "33S", "quadrupole_coupling_size_MHz": 2.92, "highest_NQR_line_MHz": 1.57}, "O1": {"Vzz_1e21_V_per_m2": 12.7, "asymmetry": 0.15, "isotope": "17O", "quadrupole_coupling_size_MHz": 7.87, "highest_NQR_line_MHz": 2.35}, "O2": {"Vzz_1e21_V_per_m2": 13.6, "asymmetry": 0.16, "isotope": "17O", "quadrupole_coupling_size_MHz": 8.41, "highest_NQR_line_MHz": 2.51}, "O3": {"Vzz_1e21_V_per_m2": 13.1, "asymmetry": 0.19, "isotope": "17O", "quadrupole_coupling_size_MHz": 8.1, "highest_NQR_line_MHz": 2.41}, "O4": {"Vzz_1e21_V_per_m2": 10.1, "asymmetry": 0.07, "isotope": "17O", "quadrupole_coupling_size_MHz": 6.23, "highest_NQR_line_MHz": 1.87}, "O5": {"Vzz_1e21_V_per_m2": 10.1, "asymmetry": 0.26, "isotope": "17O", "quadrupole_coupling_size_MHz": 6.24, "highest_NQR_line_MHz": 1.85}, "O6": {"Vzz_1e21_V_per_m2": 9.9, "asymmetry": 0.58, "isotope": "17O", "quadrupole_coupling_size_MHz": 6.13, "highest_NQR_line_MHz": 1.74}, "O7": {"Vzz_1e21_V_per_m2": 13.6, "asymmetry": 0.1, "isotope": "17O", "quadrupole_coupling_size_MHz": 8.45, "highest_NQR_line_MHz": 2.53}}}, "structure": {"cell": {"a": 5.246, "b": 7.798, "c": 8.077, "alpha": 64.27, "beta": 73.23, "gamma": 85.52}, "sites": [["Dy", "2i", 0.0782, 0.2515, 0.5175], ["Zn", "1a", 0, 0, 0], ["Te", "2i", 0.4843, 0.7264, 0.1616], ["S", "2i", 0.2394, 0.7534, 0.7491], ["O", "2i", 0.1079, 0.5911, 0.7524], ["O", "2i", 0.1323, 0.7705, 0.9302], ["O", "2i", 0.1784, 0.924, 0.587], ["O", "2i", 0.2491, 0.5601, 0.395], ["O", "2i", 0.2489, 0.9231, 0.1676], ["O", "2i", 0.2789, 0.1937, 0.7473], ["O", "2i", 0.4708, 0.2675, 0.2861]], "relaxed_in": "r²SCAN", "starting_structure": "a calculated one from the Materials Project"}, "ground_state": {"method": "r²SCAN", "program": "our DFT code", "energy_above_hull_meV_per_atom": 0, "magnetic_order_without_4f_moments": "none"}, "notes_on_the_results": {"notes": ["In 10²¹ V/m², Vzz comes out as −5.25 (asymmetry 0.73) at Dy. That isn't given as a value, since the 4f electrons are frozen as a round shell, which leaves out their own gradient."]}, "run_times": {"this_property": ["Our DFT code, r²SCAN single point with electric field gradients (21 atoms, 140 k-points): 17 s on 16 vCPUs (AMD EPYC)."]}}